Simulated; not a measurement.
{"formula": "Ba3Te2Se", "space_group": "P-3m1", "property": "spin–orbit splittings at the band edges", "method": {"name": "r²SCAN with spin–orbit coupling", "program": "dft", "known_error": "In our tests on 11 semiconductors with no atom heavier than tellurium, r²SCAN's split-off energies were typically 5% under the measured ones (in Carrier and Wei, arXiv:cond-mat/0403409), while its gaps are usually too narrow, and its spin splittings have had only one test against measurement (Sakano et al., arXiv:1205.3005)."}, "notes": ["The bands, and so the gap, were made self-consistent with spin–orbit coupling, with no atom moved.", "The crystal has an inversion, which with time reversal keeps every level twofold, so no band's spins are split.", "The remaining notes are on the crystal's structure and ground state.", "The gap in r²SCAN+rVV10 is typically 20 to 30% too narrow, by our tests.", "With spin–orbit coupling a gap in r²SCAN+rVV10 is usually too narrow, so it needn't be nearer the real one than the gap without."], "values": {"r²SCAN_gap_without_the_coupling_eV": 1.98, "r²SCAN_gap_with_the_coupling_eV": 1.74, "valence_top_at": "Γ", "conduction_bottom_at": "M", "valence_spin_splitting_meV": 0, "valence_spin_splitting_coefficient_α_eV_Å": 0, "conduction_spin_splitting_meV": 0, "conduction_spin_splitting_coefficient_α_eV_Å": 0}, "structure": {"cell": {"a": 4.859, "c": 11.935}, "sites": [["Ba", "1a", 0, 0, 0], ["Ba", "2d", "1/3", "2/3", 0.3464], ["Te", "2d", "1/3", "2/3", 0.8269], ["Se", "1b", 0, 0, 0.5]], "relaxed_in": "r²SCAN+rVV10", "starting_structure": "a calculated one from the Open Quantum Materials Database"}, "ground_state": {"method": "r²SCAN+rVV10", "program": "dft", "energy_above_hull_meV_per_atom": 11, "magnetic_order": "none"}, "notes_on_the_results": {"notes": ["Without the coupling, the valence edge at Γ has three levels within 113 meV. With it, the second pair of levels there lies 89 meV lower than the first, and the third 739 meV lower. The closest fit to one threefold level has a split-off energy of 687 meV. That doesn't count as a value, since without the coupling another level lies 656 meV lower, and the coupling here may be strong enough to mingle the two.", "Without the coupling, the conduction edge isn't a threefold level that lies clear of the other bands, so it gets no split-off energy."]}, "run_times": {"this_property": ["r²SCAN single point, 2 runs (6 atoms): 7 s (50 k-points) and 10 s (243 k-points) on 4 vCPUs (AMD EPYC).", "r²SCAN single point with band energies, 2 runs (6 atoms, 50 k-points): 10 s (bands at 20 k-points) and 14 s (bands at 52 k-points) on 4 vCPUs (AMD EPYC).", "r²SCAN+SOC single point with band energies (6 atoms, 50 k-points, with a search for the band edges over many further k-points): 9 s on 16 vCPUs (AMD EPYC).", "Together these used 5.1 vCPU-minutes."]}}